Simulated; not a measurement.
{"material": "amorphous SiO₂/largely crystalline HfO₂ with an oxide layer of 50% Dy and 50% Mg", "family": "dipole layers between amorphous silica and largely crystalline hafnia", "design": {"dopant": "Mg", "codopant": "Dy", "share": 50}, "added_cations_1e14_per_cm2": {"Dy": 3.63, "Mg": 3.63}, "method": "Learned potentials made this structure. NEP89 quenched the two films, and PET-MAD relaxed them, and then, with every mass set to 25 u, melted the middle of the stack at 5000 K, held it at 3200 K for 4.5 ps, cooled it to 1400 K in 9 ps and then to 100 K, and relaxed it. r²SCAN in our DFT code at 500 eV (PAW, Γ point, dipole correction) then relaxed it for up to 12 steps, towards 0.12 eV/Å. Atoms tagged 0 stayed where the potentials put them, and those tagged 2 moved as one body. The undoped stacks' and crystalline oxides' values were calculated beforehand in our DFT code, with the same PAW files. A threshold shift is the vacuum step of a blank, which is the same stack with a layer of HfO₂, less this stack's. The learned potential is poor for open 4f shells, so it melted Y in place of Dy, and only the DFT relaxation tells the two apart. There Dy is trivalent, with its 4f electrons held in the core, so their levels are left out of the gap.", "check_against_measurements": "This method missed its check: for six elements, differences between mean shifts were 0.32 V off, where 0.25 was allowed and predicting no change gives 0.44. That supports a large change's direction, and not its size. The other quantities are unchecked. Measured with Dy alone, in other stacks: about −0.25 V from a 1 nm cap, of which an unknown share reached the interface (Van Elshocht et al., Journal of Vacuum Science and Technology B 27, 209, 2009).", "limits": "There is no silicon channel, gate metal or fixed charge, and the layer was put at the interface by hand. The potentials have no explicit long-range electrostatics. PET-MAD's energies favour large dipoles more than r²SCAN's do, so it probably exaggerates differences between layers. The slab's free faces can set its gap. The melt's height is fixed by an assumed volume for each oxide, which the added thickness mostly repeats.", "note": "This is one small glass. Its step scatters from glass to glass by 0.6 to 1.2 V, depending on the layer, so only the mean of many is a prediction. A state's shares are as our DFT code divides it among the atoms, and another division would give other shares.", "caution": "Some of these results are doubtful; see the notes after them.", "zero_of_the_shifts": "The blank only adds HfO₂ to HfO₂, which should shift nothing, yet its vacuum step lies 0.26 ± 0.05 V from that of the stack with no layer, for an unknown cause. So the zero of these shifts is unsure by about that much, and those from the blank were mostly more negative than the measured ones.", "threshold_shift_of_all_cells_V": {"mean": -0.388, "standard_error": 0.078, "cells": 128, "mean_from_the_stack_with_no_layer": -0.124}, "r2SCAN": {"vacuum_step_hafnia_less_silica_eV": -1.597, "slab_gap_eV": 4.277, "highest_filled_state_shares": {"O": 0.95, "Si": 0.01, "Hf": 0.04, "Mg": 0.0, "Dy": 0.0}, "lowest_empty_state_shares": {"O": 0.4, "Si": 0.0, "Hf": 0.6, "Mg": 0.0, "Dy": 0.0}, "threshold_shift_V": 0.179, "largest_force_left_eV_per_angstrom": 0.108, "dopants": {"Dy": {"effective_coordination_number": 5.28, "oxygen_bond_angstrom": 2.21, "share_of_its_oxygens_on_Si": 0.5, "share_of_its_oxygens_on_Hf": 0.55}, "Mg": {"effective_coordination_number": 4.38, "oxygen_bond_angstrom": 2.035, "share_of_its_oxygens_on_Si": 0.57, "share_of_its_oxygens_on_Hf": 0.43}}, "Si_O_Si_bridges": 39, "oxygens_on_one_Si": 18, "O_O_bonds": 0}, "structure_from_the_learned_potentials": {"cell_angstrom": [10.5, 10.5, 29.0], "elements": "O O O O O O Si O O O O O Si Si O O Si O O Si O O Si Si O O O Si O Si Si O O O O O Si O O O Si O O Si Si Si O Si Si Si Si Si O O Si Si O O O O O Si O O Si O O O O O O O Hf O Hf Hf O Hf Hf Hf O Hf O O O O O O O Hf Hf O Hf Hf O O O O Hf O O O Hf O O O O Hf O O O O O Hf O O O Hf Hf Hf O Hf O O O Hf Hf O O O O O O O O O O Hf Hf O O O Hf O O O Mg O O O Mg Dy O Mg Dy O Dy Mg O Dy O O", "tags": "110111010000111101000011111101010110011010100010111110011111100110000001211121212222122121212111212211212112111221112111122221221122122221211122111111111111111111", "positions_angstrom": [[9.903, 4.102, 12.04], [2.497, 0.359, 13.279], [5.738, 10.232, 6.404], [5.142, 6.648, 15.921], [3.819, 4.718, 18.912], [5.161, 1.766, 10.101], [6.43, 6.566, 7.633], [8.905, 2.909, 14.057], [1.25, 0.537, 7.517], [0.655, 1.933, 5.397], [3.642, 8.702, 6.842], [6.142, 5.999, 9.154], [10.001, 5.651, 12.767], [5.041, 6.674, 10.144], [10.052, 1.35, 9.213], [3.048, 2.072, 17.759], [0.728, 7.141, 8.033], [2.331, 1.951, 9.472], [9.621, 7.134, 5.487], [8.644, 1.46, 8.372], [10.139, 5.967, 7.791], [3.02, 0.403, 5.724], [4.163, 6.803, 14.618], [8.884, 0.07, 11.87], [2.997, 7.85, 14.922], [7.531, 0.679, 11.2], [8.459, 5.962, 13.087], [2.549, 1.973, 13.414], [0.461, 9.756, 5.292], [5.122, 8.457, 12.365], [0.999, 1.764, 8.554], [5.365, 7.366, 13.596], [2.16, 6.698, 7.381], [0.75, 7.6, 9.606], [6.679, 3.184, 11.583], [4.944, 6.432, 6.918], [1.363, 0.512, 5.901], [7.633, 2.39, 9.24], [9.354, 9.219, 11.048], [7.773, 0.113, 8.146], [3.738, 1.096, 9.68], [8.379, 9.39, 5.975], [9.916, 1.352, 12.046], [7.14, 9.61, 7.032], [4.124, 10.233, 6.782], [3.674, 7.267, 7.553], [3.296, 2.682, 12.222], [10.28, 2.947, 6.382], [0.188, 8.22, 10.998], [9.054, 9.32, 14.862], [2.653, 9.81, 12.027], [6.729, 1.976, 10.531], [3.162, 2.588, 14.817], [0.056, 8.493, 7.438], [9.87, 8.713, 5.985], [5.243, 0.076, 17.876], [1.204, 9.277, 11.65], [5.668, 1.647, 17.932], [4.448, 5.581, 11.106], [1.628, 5.65, 16.192], [3.504, 8.481, 12.322], [9.252, 5.818, 6.435], [8.962, 2.128, 6.92], [5.751, 7.881, 11.004], [10.066, 2.694, 12.958], [9.746, 4.379, 5.791], [3.961, 7.389, 9.148], [6.796, 8.162, 7.696], [7.65, 5.815, 6.84], [4.055, 0.388, 8.275], [0.745, 3.134, 7.697], [3.379, 0.001, 10.784], [5.184, 6.663, 22.178], [8.686, 4.004, 19.887], [4.613, 2.352, 16.234], [8.422, 5.342, 18.396], [5.184, 2.779, 23.651], [7.128, 8.178, 19.477], [3.434, 4.075, 23.281], [1.924, 0.442, 18.226], [1.684, 2.779, 23.654], [6.935, 9.326, 23.279], [10.434, 0.296, 21.893], [6.934, 2.825, 21.697], [8.595, 1.462, 19.968], [5.186, 8.031, 23.649], [5.184, 10.471, 23.703], [8.019, 2.402, 17.6], [3.432, 2.824, 21.697], [1.391, 7.851, 16.04], [3.434, 9.325, 23.279], [4.826, 10.438, 16.323], [6.932, 4.075, 23.281], [10.376, 2.936, 19.524], [5.233, 7.357, 19.895], [1.542, 3.979, 19.849], [3.434, 0.297, 21.89], [6.181, 1.918, 15.095], [8.682, 6.661, 22.179], [10.438, 8.076, 21.693], [1.76, 1.529, 20.057], [1.575, 9.4, 19.545], [10.434, 9.323, 23.28], [3.984, 10.062, 18.799], [3.435, 5.548, 21.892], [10.282, 4.399, 17.954], [5.142, 2.039, 20.188], [1.684, 6.661, 22.177], [7.683, 8.491, 15.086], [1.642, 9.632, 16.813], [0.083, 1.345, 18.089], [8.684, 8.03, 23.65], [8.684, 10.472, 23.708], [6.954, 2.724, 19.459], [6.558, 4.591, 18.785], [6.616, 9.832, 18.352], [10.435, 2.823, 21.699], [8.738, 0.584, 17.927], [10.499, 8.159, 19.555], [3.332, 2.94, 19.641], [8.9, 10.462, 16.033], [5.185, 1.412, 22.179], [3.435, 8.074, 21.695], [1.684, 5.221, 23.704], [5.184, 5.221, 23.706], [5.124, 5.805, 17.799], [1.684, 1.411, 22.181], [8.685, 2.78, 23.654], [7.018, 6.931, 17.949], [5.085, 4.163, 16.63], [8.68, 5.221, 23.708], [6.933, 5.547, 21.892], [1.711, 6.93, 20.089], [6.938, 8.076, 21.694], [1.684, 8.029, 23.648], [6.936, 0.299, 21.891], [1.685, 10.47, 23.707], [3.339, 8.227, 19.582], [10.433, 4.075, 23.283], [8.94, 9.337, 19.119], [3.374, 7.15, 17.934], [8.737, 6.85, 19.942], [8.686, 1.412, 22.182], [10.432, 5.547, 21.893], [0.207, 7.25, 17.791], [6.465, 4.476, 14.074], [2.077, 4.533, 14.584], [8.659, 10.123, 13.456], [5.65, 9.875, 12.832], [3.635, 5.428, 13.988], [7.518, 3.291, 15.514], [7.162, 6.37, 14.853], [10.373, 8.417, 14.876], [10.244, 5.006, 15.984], [1.764, 5.525, 18.361], [0.327, 5.345, 14.107], [6.369, 10.333, 14.71], [7.835, 4.102, 12.763], [8.318, 5.088, 16.304], [4.832, 4.136, 12.555], [0.075, 6.869, 11.895], [1.05, 2.672, 13.632]]}, "structure_after_r2SCAN": {"cell_angstrom": [10.5, 10.5, 29.0], "elements": "O O O O O O Si O O O O O Si Si O O Si O O Si O O Si Si O O O Si O Si Si O O O O O Si O O O Si O O Si Si Si O Si Si Si Si Si O O Si Si O O O O O Si O O Si O O O O O O O Hf O Hf Hf O Hf Hf Hf O Hf O O O O O O O Hf Hf O Hf Hf O O O O Hf O O O Hf O O O O Hf O O O O O Hf O O O Hf Hf Hf O Hf O O O Hf Hf O O O O O O O O O O Hf Hf O O O Hf O O O Mg O O O Mg Dy O Mg Dy O Dy Mg O Dy O O", "tags": "110111010000111101000011111101010110011010100010111110011111100110000001211121212222122121212111212211212112111221112111122221221122122221211122111111111111111111", "positions_angstrom": [[9.779, 4.018, 12.182], [2.378, 0.138, 13.281], [5.738, 10.232, 6.404], [4.924, 6.175, 16.017], [3.641, 3.944, 18.758], [5.082, 1.69, 10.196], [6.43, 6.566, 7.633], [8.97, 2.863, 14.301], [1.25, 0.537, 7.517], [0.655, 1.933, 5.397], [3.642, 8.702, 6.842], [6.142, 5.999, 9.154], [9.865, 5.621, 12.861], [4.959, 6.531, 10.13], [10.049, 1.365, 9.217], [2.837, 1.37, 17.742], [0.728, 7.141, 8.033], [2.31, 1.905, 9.502], [9.621, 7.134, 5.487], [8.644, 1.46, 8.372], [10.139, 5.967, 7.791], [3.02, 0.403, 5.724], [3.978, 6.44, 14.715], [8.716, -0.084, 11.894], [2.681, 7.307, 15.052], [7.383, 0.519, 11.197], [8.34, 5.846, 13.291], [2.47, 1.735, 13.462], [0.461, 9.756, 5.292], [4.922, 8.209, 12.465], [0.999, 1.764, 8.554], [5.129, 7.214, 13.786], [2.16, 6.698, 7.381], [0.708, 7.552, 9.613], [6.692, 3.052, 11.627], [4.944, 6.432, 6.918], [1.363, 0.512, 5.901], [7.593, 2.321, 9.276], [9.229, 9.139, 10.995], [7.773, 0.113, 8.146], [3.683, 1.0, 9.714], [8.379, 9.39, 5.975], [9.681, 1.246, 12.165], [7.14, 9.61, 7.032], [4.124, 10.233, 6.782], [3.674, 7.267, 7.553], [3.25, 2.45, 12.3], [10.28, 2.947, 6.382], [0.047, 8.126, 10.978], [8.852, 9.01, 14.817], [2.535, 9.631, 11.996], [6.679, 1.866, 10.549], [3.0, 2.238, 14.916], [0.056, 8.493, 7.438], [9.87, 8.713, 5.985], [5.03, -0.481, 17.892], [1.051, 9.164, 11.671], [5.469, 1.094, 17.974], [4.314, 5.337, 10.938], [1.36, 4.918, 16.227], [3.312, 8.256, 12.31], [9.252, 5.818, 6.435], [8.962, 2.128, 6.92], [5.64, 7.592, 11.174], [9.963, 2.58, 13.039], [9.746, 4.379, 5.791], [3.961, 7.389, 9.148], [6.796, 8.162, 7.696], [7.65, 5.815, 6.84], [4.055, 0.388, 8.275], [0.745, 3.134, 7.697], [3.259, -0.154, 10.753], [4.993, 6.039, 22.203], [8.539, 3.427, 19.945], [4.434, 1.886, 16.307], [8.32, 4.766, 18.43], [4.992, 2.155, 23.676], [6.946, 7.585, 19.47], [3.243, 3.451, 23.306], [1.681, -0.254, 18.211], [1.493, 2.156, 23.679], [6.744, 8.702, 23.304], [10.243, -0.328, 21.918], [6.743, 2.202, 21.722], [8.392, 0.86, 20.02], [4.995, 7.408, 23.674], [4.993, 9.848, 23.728], [7.83, 1.85, 17.725], [3.241, 2.201, 21.721], [0.959, 7.112, 15.956], [3.243, 8.702, 23.304], [4.622, 9.958, 16.324], [6.741, 3.452, 23.306], [10.175, 2.298, 19.541], [5.058, 6.708, 19.894], [1.369, 3.314, 19.874], [3.243, -0.326, 21.914], [5.948, 1.525, 15.08], [8.491, 6.038, 22.204], [10.246, 7.452, 21.718], [1.586, 0.853, 20.064], [1.387, 8.761, 19.604], [10.243, 8.699, 23.305], [3.78, 9.41, 18.772], [3.244, 4.924, 21.917], [10.088, 3.684, 17.955], [4.954, 1.401, 20.224], [1.492, 6.038, 22.202], [7.489, 8.174, 15.059], [1.259, 8.813, 16.948], [-0.125, 0.689, 18.132], [8.493, 7.407, 23.675], [8.492, 9.848, 23.733], [6.767, 2.182, 19.513], [6.414, 4.08, 18.898], [6.404, 9.259, 18.359], [10.244, 2.199, 21.724], [8.509, 0.013, 17.966], [10.304, 7.532, 19.562], [3.127, 2.232, 19.642], [8.691, 10.109, 16.016], [4.994, 0.788, 22.204], [3.244, 7.451, 21.719], [1.493, 4.597, 23.729], [4.992, 4.598, 23.731], [4.958, 5.224, 17.873], [1.493, 0.788, 22.206], [8.494, 2.157, 23.679], [6.876, 6.383, 17.91], [5.205, 3.634, 16.618], [8.489, 4.597, 23.732], [6.742, 4.924, 21.916], [1.502, 6.288, 20.104], [6.746, 7.452, 21.718], [1.492, 7.406, 23.673], [6.745, -0.324, 21.916], [1.494, 9.847, 23.732], [3.137, 7.586, 19.604], [10.242, 3.452, 23.308], [8.75, 8.722, 19.104], [3.185, 6.447, 18.023], [8.535, 6.261, 19.986], [8.495, 0.789, 22.207], [10.241, 4.924, 21.918], [-0.109, 6.508, 17.837], [6.318, 4.266, 14.072], [1.944, 4.258, 14.5], [8.472, 9.856, 13.433], [5.425, 9.662, 12.84], [3.545, 5.096, 13.945], [7.089, 3.036, 15.537], [7.004, 6.064, 15.11], [10.133, 8.073, 14.804], [9.986, 4.083, 15.871], [1.56, 4.852, 18.375], [0.3, 5.409, 14.156], [6.152, 9.942, 14.74], [7.758, 4.026, 12.844], [8.154, 4.601, 16.355], [4.758, 3.938, 12.447], [-0.173, 6.765, 11.837], [0.99, 2.533, 13.602]]}, "notes_on_the_results": {"known_limit": "Where our DFT code holds a lanthanide's 4f shell in the core, it uses pslibrary's PAW files with an added f projector. That projector was set by agreement with VASP, so a repeat in VASP isn't wholly independent. "}, "run_times": ["melt and quench of 2 cells with the learned potential PET-MAD, 64 runs (162 atoms): 2,444 to 7,464 s each on 4 vCPUs (AMD EPYC, Intel Xeon).", "r²SCAN relaxation in our DFT code, 128 runs (162 atoms): 111 to 1,557 s each on 16 vCPUs (AMD EPYC, Intel Xeon).", "HSE06 single point in our DFT code, 4 runs (162 atoms): 434 to 1,188 s each on 16 vCPUs (AMD EPYC, Intel Xeon)."]}